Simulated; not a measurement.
{"formula": "Y2Rh5Ga2Bi", "space_group": "P4/mbm", "property": "orbital make-up of the electronic states", "method": {"name": "r²SCAN, with Löwdin's projections of the states", "program": "our DFT code", "known_error": "In our tests on 61 crystals, our DFT code and VASP agreed within 0.05 eV on a centre and 1 point on a share nine times in ten, but another choice of orbitals often changes a share by 10 to 60% of itself, and typically moves a centre by 0.1 eV, or by 0.3 for an early metal's d and 0.7 for a metal's p."}, "notes": ["Our DFT code projects the states on free atoms' orbitals, made orthogonal by Löwdin's method, and our own script averages over energy, so counts and shares are approximate.", "A shell's centre is the mean energy of the middle 80% of its filled states, over all its element's atoms, and its marks are the means around their 10% and 90% points. Its count includes its share of the bonds, so a formally empty shell has one too.", "Energies are from the Fermi level, and states are counted down to −12 eV, or −17 for Y 4d, Ga 4s, Ga 4p, Bi 6s and Bi 6p. A shell may have gaps between its marks, so its centre is a mean and needn't be a level. Weight in a distant band can pull a mark far out, and the centre too.", "Densities of states are of both spins, and are converged to about 5%, except beside narrow peaks and in dips. Those at the Fermi level are averaged over about 0.1 eV, so beside a steep edge they take in its tail.", "The rest of the states lies in shells that aren't named, such as most elements' outer s, or in no orbital, as between the atoms. Most metals' empty p shells aren't projected on, so their neighbours' counts and shares take in part of that weight.", "The d shell of Y is wide enough to take in part of the neighbours' states, so its weight in the filled states and at the Fermi level can be too high.", "These states are calculated without spin–orbit coupling, which would split Bi 6p."], "values": {"filled_shells": {"Y 4d": {"electrons_per_atom": 1.9, "centre_eV": -2.97, "lower_mark_eV": -6.5, "upper_mark_eV": -0.9}, "Rh 4d": {"electrons_per_atom": 8.4, "centre_eV": -2.61, "lower_mark_eV": -4.4, "upper_mark_eV": -1.2}, "Ga 4s": {"electrons_per_atom": 1.1, "centre_eV": -7.7, "lower_mark_eV": -8.9, "upper_mark_eV": -3.9}, "Ga 4p": {"electrons_per_atom": 2.1, "centre_eV": -3.66, "lower_mark_eV": -5.7, "upper_mark_eV": -1.2}, "Bi 6s": {"electrons_per_atom": 1.6, "centre_eV": -11.85, "lower_mark_eV": -12.5, "upper_mark_eV": -6.8}, "Bi 6p": {"electrons_per_atom": 3.2, "centre_eV": -4.02, "lower_mark_eV": -5.7, "upper_mark_eV": -1.2}}, "states_at_the_fermi_level_per_eV_per_atom": 0.24, "mean_states_per_eV_per_atom_in_ranges_from_the_fermi_level": {"−1.5 to 0 eV": 0.62, "−0.3 to 0 eV": 0.23, "0 to 0.3 eV": 0.36, "0 to 1.5 eV": 0.58}, "shares_at_the_fermi_level_percent": {"Rh 4d": 51, "Y 4d": 17, "Ga 4p": 10, "Bi 6p": 7, "Ga 4s": 4, "Bi 6s": 3, "the rest": 8}, "states_at_the_fermi_level_per_eV_per_atom_of_its_element": {"Y 4d": 0.2, "Rh 4d": 0.25, "Ga 4s": 0.052, "Ga 4p": 0.12, "Bi 6s": 0.062, "Bi 6p": 0.16}}, "structure": {"cell": {"a": 9.79, "c": 3.647}, "sites": [["Y", "4g", 0.1759, 0.6759, 0], ["Rh", "2c", 0, 0.5, 0.5], ["Rh", "8j", 0.0703, 0.2137, 0.5], ["Ga", "4g", 0.3797, 0.8797, 0], ["Bi", "2a", 0, 0, 0]], "relaxed_in": "r²SCAN", "starting_structure": "a calculated one from the Alexandria database"}, "ground_state": {"method": "r²SCAN", "program": "our DFT code", "energy_above_hull_meV_per_atom": 0, "magnetic_order": "none"}, "notes_on_the_results": {"notes": ["Within 1.5 eV of the Fermi level the density of states, per eV and atom and averaged over about 0.1 eV, is highest (1.44) at the lower end of that range. Within 1.5 eV of the Fermi level it is lowest (0.23) at −0.15 eV."]}, "run_times": {"this_property": ["Our DFT code, r²SCAN single point with density of states (20 atoms, 160 k-points, 882-point k-mesh for the density of states): 98 s on 16 vCPUs (Intel Xeon)."]}}